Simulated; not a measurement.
{"formula": "Ti2RuPt", "space_group": "Cmcm", "property": "orbital make-up of the electronic states", "method": {"name": "r²SCAN, with Löwdin's projections of the states", "program": "our DFT code", "known_error": "In our tests on 61 crystals, our DFT code and VASP agreed within 0.05 eV on a centre and 1 point on a share nine times in ten, but another choice of orbitals often changes a share by 10 to 60% of itself, and typically moves a centre by 0.1 eV, or by 0.3 for an early metal's d and 0.7 for a metal's p."}, "notes": ["Our DFT code projects the states on free atoms' orbitals, made orthogonal by Löwdin's method, and our own script averages over energy, so counts and shares are approximate.", "A shell's centre is the mean energy of the middle 80% of its filled states, over all its element's atoms, and its marks are the means around their 10% and 90% points. Its count includes its share of the bonds, so a formally empty shell has one too.", "Energies are from the Fermi level, and states are counted down to −12 eV, or −17 for Ti 3d. A shell may have gaps between its marks, so its centre is a mean and needn't be a level. Weight in a distant band can pull a mark far out, and the centre too.", "Densities of states are of both spins, and are converged to about 5%, except beside narrow peaks and in dips. Those at the Fermi level are averaged over about 0.1 eV, so beside a steep edge they take in its tail.", "The rest of the states lies in shells that aren't named, such as most elements' outer s, or in no orbital, as between the atoms. Most metals' empty p shells aren't projected on, so their neighbours' counts and shares take in part of that weight.", "These states are calculated without spin–orbit coupling, which would split Pt 5d."], "values": {"filled_shells": {"Ti 3d": {"electrons_per_atom": 2.8, "centre_eV": -2.57, "lower_mark_eV": -5.2, "upper_mark_eV": -0.4}, "Ru 4d": {"electrons_per_atom": 7.4, "centre_eV": -2.82, "lower_mark_eV": -5.0, "upper_mark_eV": -1.4}, "Pt 5d": {"electrons_per_atom": 8.8, "centre_eV": -4.5, "lower_mark_eV": -5.5, "upper_mark_eV": -2.4}}, "states_at_the_fermi_level_per_eV_per_atom": 0.68, "mean_states_per_eV_per_atom_in_ranges_from_the_fermi_level": {"−1.5 to 0 eV": 0.59, "−0.3 to 0 eV": 0.63, "0 to 0.3 eV": 0.57, "0 to 1.5 eV": 1.35}, "shares_at_the_fermi_level_percent": {"Ti 3d": 64, "Ru 4d": 12, "Pt 5d": 9, "the rest": 15}, "states_at_the_fermi_level_per_eV_per_atom_of_its_element": {"Ti 3d": 0.88, "Ru 4d": 0.32, "Pt 5d": 0.24}}, "structure": {"cell": {"a": 5.924, "b": 9.222, "c": 4.419}, "sites": [["Ti", "8g", 0.241, 0.1115, 0.25], ["Ru", "4c", 0, 0.3792, 0.25], ["Pt", "4c", 0, 0.8394, 0.25]], "relaxed_in": "r²SCAN", "starting_structure": "a calculated one from the Alexandria database"}, "ground_state": {"method": "r²SCAN", "program": "our DFT code", "energy_above_hull_meV_per_atom": 65, "magnetic_order": "none"}, "notes_on_the_results": {"notes": ["Within 1.5 eV of the Fermi level the density of states, per eV and atom and averaged over about 0.1 eV, is highest (2.07) at +0.95 eV. Within 1.5 eV of the Fermi level it is lowest (0.38) at −1.05 eV."]}, "run_times": {"this_property": ["Our DFT code, r²SCAN single point with density of states (8 atoms, 392 k-points, 2,535-point k-mesh for the density of states): 17 s on 16 vCPUs (AMD EPYC)."]}}